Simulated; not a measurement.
{"formula": "Ca5ZnGa2", "space_group": "I4/mcm", "property": "magnetic ground state among collinear orders", "method": {"name": "r²SCAN", "program": "dft", "known_error": "On metals with no moment on V to Ni or in an f shell in our tests, it told rightly whether a magnet has a net moment or is an antiferromagnet in 4 of 7, gave moments to 7 of 18 that have no magnetic order, and made weak magnets' moments several times too large. Its competing phases and elements may have used any of our builds. Put on one zero, their energies agreed within 0.13 meV per atom in nine of ten, but about one magnetic run in fifty ended in another state."}, "notes": ["The moments are spins alone, and a site's is that within a sphere whose radius is about 0.4 of its atom's shortest bond.", "A label such as Ca2 counts that element's sites, in the structure's order.", "r²SCAN can give a metal moments that are too large, or that the real one lacks, and can choose the wrong order."], "caution": "Some of these results are doubtful; see the notes after them.", "values": {"magnetic_order": "ferromagnetic", "kind_of_order_is_decided_in_this_method": true, "net_moment_μB_per_formula_unit": 0.83, "magnetisation_T": 0.041, "site_moments_μB": {"Ca2": 0.03, "Zn": 0.27}, "spin_polarisation_at_fermi_level_percent": -6, "list_of_orders": [{"order": "parallel spins", "energy_meV_per_magnetic_atom": 0}, {"order": "spins opposed in half of the Zn–Zn pairs at 5.64 Å", "energy_meV_per_magnetic_atom": 16.6}, {"order": "spins opposed in 1/4 of the Zn–Zn pairs at 5.64 Å", "energy_meV_per_magnetic_atom": 17.1}, {"order": "no moments", "energy_meV_per_magnetic_atom": 36}]}, "structure": {"cell": {"a": 7.981, "c": 14.813}, "sites": [["Ca", "4c", 0, 0, 0], ["Ca", "16l", 0.1743, 0.6743, 0.1418], ["Zn", "4a", 0, 0, 0.25], ["Ga", "8h", 0.3877, 0.8877, 0]], "relaxed_in": "r²SCAN", "starting_structure": "a calculated one from the Alexandria database"}, "ground_state": {"method": "r²SCAN", "program": "dft", "energy_above_hull_meV_per_atom": 29}, "notes_on_the_results": {"notes": ["By their coarse meshes of k-points, the list's energies can be several meV off.", "The polarisation is averaged over about 0.1 eV, and is negative since it favours the minority spin.", "This is the lowest state found from nine collinear starts. The list's distances and energies, per Zn, are from rougher runs with fewer k-points, on the structure relaxed from parallel spins. With the full k-points, and relaxed only where that promised a gain, the best other state lies 15.6 meV per Zn higher."]}}